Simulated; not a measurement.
{"formula": "Ca2MgZn7", "space_group": "P-4m2", "property": "Bader charges", "method": {"name": "r²SCAN, with Bader's analysis of the density", "program": "our DFT code", "known_error": "In our tests on over 100 crystals, our DFT code's and VASP's mean charges of an element differed by 0.01 e in the median, and by about 0.3 e at most, in perchlorates, where our DFT code's match a calculation with all the electrons."}, "notes": ["Sites are numbered by element in the order of the structure's list, and are given only where an element's atoms differ by 0.05 e or more.", "A Bader charge is not an oxidation state: in a salt it's usually smaller, and in an alloy it also counts how the atoms share the space.", "Our own script averages the atoms' charges, and gives any maximum of the density on a bond between two like atoms of a non-metal or metalloid to those atoms.", "Electrons between the atoms, as in an electride, count as an atom's unless the density has a maximum there."], "structure": {"cell": {"a": 4.16, "c": 11.177}, "sites": [["Ca", "2g", 0, 0.5, 0.2643], ["Mg", "1a", 0, 0, 0], ["Zn", "1b", 0.5, 0.5, 0], ["Zn", "1c", 0.5, 0.5, 0.5], ["Zn", "1d", 0, 0, 0.5], ["Zn", "2g", 0, 0.5, 0.6284], ["Zn", "2g", 0, 0.5, 0.8493]], "relaxed_in": "r²SCAN", "starting_structure": "a calculated one from the Alexandria database"}, "values": {"mean_charges_e": {"Ca": 1.39, "Mg": 1.42, "Zn": -0.6}, "charges_of_unlike_sites_e": {"Zn1": -0.65, "Zn2": -0.24, "Zn3": -0.23, "Zn4": -0.49, "Zn5": -1.05}, "mean_basin_volumes_Å3": {"Ca": 14.8, "Mg": 7.8, "Zn": 22.3}}, "ground_state": {"method": "r²SCAN", "program": "our DFT code", "energy_above_hull_meV_per_atom": 53, "magnetic_order": "none"}, "run_times": {"this_property": ["Our DFT code, r²SCAN single point with Bader charges (10 atoms, 432 k-points): 37 s on 4 vCPUs (AMD EPYC)."]}}